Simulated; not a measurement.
{"material": "amorphous Zr₀.₈Si₀.₂O₂ on GaN", "family": "amorphous insulators on GaN and silicon carbide", "design": {"channel": "GaN", "host": "Zr", "guest": "Si", "share": 0.2, "nitrogen": 0}, "what": "one periodic stack of amorphous Zr₀.₈Si₀.₂O₂ and GaN(0001), with two interfaces", "formula": "Ga120Zr28H18N120O79Si7", "method": "Quenched from the melt with the learned potential PET-MAD, and partly relaxed in r²SCAN with the channel's inner planes held. The barriers use this stack's line-up, HSE06 edges for the channel, and dielectric-dependent PBE0 edges for the vibrating glass. The channel is two mirrored halves, whose backs are capped with hydrogen and face each other across a gap.", "check_against_measurements": {"summary": "Barriers for holes were compared with 18 photoemission values from three groups, mostly of simple oxides on GaN. A change of insulator within one group's values was 0.63 eV off, against 1.03 eV for predicting no change, but among the metal oxides alone it was hardly better than predicting no change. Barriers for electrons failed the same check (1.6 eV off, no better than no change), and oxynitrides, the interface's own dipole and the other properties are unchecked.", "properties": {"barrier for holes": {"bar": "missed, with an error in a change of 0.63 eV, where 0.5 was allowed and predicting no change gives 1.03", "least_change_taken_as_resolved": "0.65 eV"}}, "failed": {"barrier for electrons": "an error in a change of 1.63 eV, against a bar of 0.50 and 1.60 for predicting no change"}}, "known_limit": "Against 12 measured cases on GaN and SiC, ten of this method's conduction edges were within about 0.8 eV, as often high as low. MgO's was about 3 eV too low, and that of an oxide of Al and Ti 1.5 eV too high. So a change in the barrier for electrons between insulators was no better than predicting none.", "caveats": ["By our own rule, a cell is partly crystallised if its cations' strongest Bragg peak is over half a perfect crystal's. Glassy ones have 0.15 to 0.4 of it, and some lie between.", "The hybrid's gaps of these glasses can miss those of real films by about 2 eV either way. Silica's is 9.9 eV against a measured 8.9 (Afanas'ev and Stesmans, 2000), and MgO's barriers on GaN are 2.3 eV for holes and 0.1 for electrons, against a measured 1.2 and 2.8 (Supardan and colleagues, 2019)."], "against_photoemission": "This very pair wasn't compared. In the check's ZrO₂ on GaN, the insulator's conduction edge over the channel's valence edge is 0.32 eV below one group's measured value, and the barrier for holes is 0.75 eV above one group's measured value. This design may miss by another amount.", "quench_ps": 13.8, "partly_crystallised": false, "strongest_bragg_peak_of_the_cations": 0.221, "barriers_ev": {"electrons": 1.713, "holes": 1.234}, "r2scan_gap_at_one_k_point_ev": 2.429, "largest_force_left_ev_angstrom": 0.076, "structure_from_learned_potential": {"lattice_angstrom": [[9.567, 5.524, 0.0], [-9.567, 5.524, 0.0], [0.0, 0.0, 44.632]], "sites_fractional": [["Ga", 0.0052, 0.4997, 0.6304], ["Ga", 0.1664, 0.8329, 0.63], ["Ga", 0.0005, 0.0004, 0.6275], ["Ga", 0.1684, 0.3332, 0.6282], ["Ga", 0.3361, 0.6666, 0.6291], ["Ga", 0.3321, 0.1667, 0.6283], ["Ga", 0.5036, 0.5018, 0.6266], ["Ga", 0.669, 0.8345, 0.6274], ["Ga", 0.4989, 0.9969, 0.6265], ["Ga", 0.6659, 0.3301, 0.6264], ["Ga", 0.8361, 0.6658, 0.6294], ["Ga", 0.8309, 0.1709, 0.6296], ["N", 0.1692, 0.6676, 0.6148], ["N", 0.3306, 0.0006, 0.6145], ["N", 0.1686, 0.1677, 0.6137], ["N", 0.3362, 0.501, 0.614], ["N", 0.5005, 0.8305, 0.6131], ["N", 0.4995, 0.3316, 0.6139], ["N", 0.6715, 0.6667, 0.6137], ["N", 0.835, 0.0054, 0.6151], ["N", 0.6641, 0.1645, 0.6131], ["N", 0.8355, 0.4962, 0.6151], ["N", 0.0009, 0.8329, 0.6143], ["N", 0.0006, 0.333, 0.6146], ["Ga", 0.167, 0.6669, 0.571], ["Ga", 0.3322, 0.9998, 0.5706], ["Ga", 0.1672, 0.1671, 0.5703], ["Ga", 0.3335, 0.5005, 0.5704], ["Ga", 0.4996, 0.8322, 0.5701], ["Ga", 0.4996, 0.3327, 0.57], ["Ga", 0.668, 0.6669, 0.5703], ["Ga", 0.8336, 0.0013, 0.5708], ["Ga", 0.6667, 0.1662, 0.5699], ["Ga", 0.8345, 0.5, 0.5709], ["Ga", 0.0004, 0.833, 0.5707], ["Ga", 0.9998, 0.3335, 0.5709], ["N", 0.0, 0.5, 0.5561], ["N", 0.1667, 0.8333, 0.5561], ["N", 0.0, 0.0, 0.5561], ["N", 0.1667, 0.3333, 0.5561], ["N", 0.3333, 0.6667, 0.5561], ["N", 0.3333, 0.1667, 0.5561], ["N", 0.5, 0.5, 0.5561], ["N", 0.6667, 0.8333, 0.5561], ["N", 0.5, 0.0, 0.5561], ["N", 0.6667, 0.3333, 0.5561], ["N", 0.8333, 0.6667, 0.5561], ["N", 0.8333, 0.1667, 0.5561], ["Ga", 0.0, 0.5, 0.5123], ["Ga", 0.1667, 0.8333, 0.5123], ["Ga", 0.0, 0.0, 0.5123], ["Ga", 0.1667, 0.3333, 0.5123], ["Ga", 0.3333, 0.6667, 0.5123], ["Ga", 0.3333, 0.1667, 0.5123], ["Ga", 0.5, 0.5, 0.5123], ["Ga", 0.6667, 0.8333, 0.5123], ["Ga", 0.5, 0.0, 0.5123], ["Ga", 0.6667, 0.3333, 0.5123], ["Ga", 0.8333, 0.6667, 0.5123], ["Ga", 0.8333, 0.1667, 0.5123], ["N", 0.1667, 0.6667, 0.4979], ["N", 0.3333, 1.0, 0.4979], ["N", 0.1667, 0.1667, 0.4979], ["N", 0.3333, 0.5, 0.4979], ["N", 0.5, 0.8333, 0.4979], ["N", 0.5, 0.3333, 0.4979], ["N", 0.6667, 0.6667, 0.4979], ["N", 0.8333, 1.0, 0.4979], ["N", 0.6667, 0.1667, 0.4979], ["N", 0.8333, 0.5, 0.4979], ["N", 0.0, 0.8333, 0.4979], ["N", 1.0, 0.3333, 0.4979], ["Ga", 0.1667, 0.6667, 0.4541], ["Ga", 0.3333, 1.0, 0.4541], ["Ga", 0.1667, 0.1667, 0.4541], ["Ga", 0.3333, 0.5, 0.4541], ["Ga", 0.5, 0.8333, 0.4541], ["Ga", 0.5, 0.3333, 0.4541], ["Ga", 0.6667, 0.6667, 0.4541], ["Ga", 0.8333, 1.0, 0.4541], ["Ga", 0.6667, 0.1667, 0.4541], ["Ga", 0.8333, 0.5, 0.4541], ["Ga", 0.0, 0.8333, 0.4541], ["Ga", 1.0, 0.3333, 0.4541], ["N", 0.0, 0.5, 0.4397], ["N", 0.1667, 0.8333, 0.4397], ["N", 0.0, 0.0, 0.4397], ["N", 0.1667, 0.3333, 0.4397], ["N", 0.3333, 0.6667, 0.4397], ["N", 0.3333, 0.1667, 0.4397], ["N", 0.5, 0.5, 0.4397], ["N", 0.6667, 0.8333, 0.4397], ["N", 0.5, 0.0, 0.4397], ["N", 0.6667, 0.3333, 0.4397], ["N", 0.8333, 0.6667, 0.4397], ["N", 0.8333, 0.1667, 0.4397], ["Ga", 0.0, 0.5, 0.3959], ["Ga", 0.1667, 0.8333, 0.3959], ["Ga", 0.0, 0.0, 0.3959], ["Ga", 0.1667, 0.3333, 0.3959], ["Ga", 0.3333, 0.6667, 0.3959], ["Ga", 0.3333, 0.1667, 0.3959], ["Ga", 0.5, 0.5, 0.3959], ["Ga", 0.6667, 0.8333, 0.3959], ["Ga", 0.5, 0.0, 0.3959], ["Ga", 0.6667, 0.3333, 0.3959], ["Ga", 0.8333, 0.6667, 0.3959], ["Ga", 0.8333, 0.1667, 0.3959], ["N", 0.1667, 0.6667, 0.3815], ["N", 0.3333, 1.0, 0.3815], ["N", 0.1667, 0.1667, 0.3815], ["N", 0.3333, 0.5, 0.3815], ["N", 0.5, 0.8333, 0.3815], ["N", 0.5, 0.3333, 0.3815], ["N", 0.6667, 0.6667, 0.3815], ["N", 0.8333, 1.0, 0.3815], ["N", 0.6667, 0.1667, 0.3815], ["N", 0.8333, 0.5, 0.3815], ["N", 0.0, 0.8333, 0.3815], ["N", 1.0, 0.3333, 0.3815], ["H", 0.3333, 1.0, 0.3587], ["H", 0.1667, 0.1667, 0.3587], ["H", 0.3333, 0.5, 0.3587], ["H", 0.5, 0.8333, 0.3587], ["H", 0.6667, 0.6667, 0.3587], ["H", 0.6667, 0.1667, 0.3587], ["H", 0.8333, 0.5, 0.3587], ["H", 0.0, 0.8333, 0.3587], ["H", 1.0, 0.3333, 0.3587], ["Ga", 0.0033, 0.4983, 0.9988], ["Ga", 0.1635, 0.8332, 0.9987], ["Ga", 0.9973, 0.9987, 0.9991], ["Ga", 0.1675, 0.3336, 0.0012], ["Ga", 0.3366, 0.6667, 0.9978], ["Ga", 0.3328, 0.1661, 0.0011], ["Ga", 0.5031, 0.501, 0.0011], ["Ga", 0.6702, 0.8302, 0.002], ["Ga", 0.4969, 0.9923, 0.9999], ["Ga", 0.6638, 0.3306, 0.0033], ["Ga", 0.8313, 0.6628, 0.9993], ["Ga", 0.8331, 0.1656, 0.0012], ["N", 0.169, 0.6674, 0.0124], ["N", 0.3329, 0.9977, 0.0139], ["N", 0.1649, 0.1644, 0.0144], ["N", 0.3338, 0.502, 0.0142], ["N", 0.5005, 0.8297, 0.014], ["N", 0.4979, 0.3318, 0.0158], ["N", 0.6686, 0.6631, 0.0157], ["N", 0.8344, 1.0, 0.0152], ["N", 0.6626, 0.1603, 0.0143], ["N", 0.8365, 0.4975, 0.0142], ["N", 0.9962, 0.8316, 0.0137], ["N", 0.0013, 0.3344, 0.0148], ["Ga", 0.1673, 0.6669, 0.0571], ["Ga", 0.3332, 0.9995, 0.0579], ["Ga", 0.166, 0.166, 0.0581], ["Ga", 0.3335, 0.5009, 0.0579], ["Ga", 0.4997, 0.8325, 0.058], ["Ga", 0.4993, 0.3333, 0.0589], ["Ga", 0.6673, 0.6659, 0.0587], ["Ga", 0.8342, 0.0001, 0.0584], ["Ga", 0.666, 0.1651, 0.0583], ["Ga", 0.8347, 0.5006, 0.058], ["Ga", 0.9993, 0.8332, 0.0576], ["Ga", 0.0004, 0.3341, 0.0583], ["N", 0.0, 0.5, 0.0725], ["N", 0.1667, 0.8333, 0.0725], ["N", 0.0, 0.0, 0.0725], ["N", 0.1667, 0.3333, 0.0725], ["N", 0.3333, 0.6667, 0.0725], ["N", 0.3333, 0.1667, 0.0725], ["N", 0.5, 0.5, 0.0725], ["N", 0.6667, 0.8333, 0.0725], ["N", 0.5, 0.0, 0.0725], ["N", 0.6667, 0.3333, 0.0725], ["N", 0.8333, 0.6667, 0.0725], ["N", 0.8333, 0.1667, 0.0725], ["Ga", 0.0, 0.5, 0.1164], ["Ga", 0.1667, 0.8333, 0.1164], ["Ga", 0.0, 0.0, 0.1164], ["Ga", 0.1667, 0.3333, 0.1164], ["Ga", 0.3333, 0.6667, 0.1164], ["Ga", 0.3333, 0.1667, 0.1164], ["Ga", 0.5, 0.5, 0.1164], ["Ga", 0.6667, 0.8333, 0.1164], ["Ga", 0.5, 0.0, 0.1164], ["Ga", 0.6667, 0.3333, 0.1164], ["Ga", 0.8333, 0.6667, 0.1164], ["Ga", 0.8333, 0.1667, 0.1164], ["N", 0.1667, 0.6667, 0.1307], ["N", 0.3333, 1.0, 0.1307], ["N", 0.1667, 0.1667, 0.1307], ["N", 0.3333, 0.5, 0.1307], ["N", 0.5, 0.8333, 0.1307], ["N", 0.5, 0.3333, 0.1307], ["N", 0.6667, 0.6667, 0.1307], ["N", 0.8333, 1.0, 0.1307], ["N", 0.6667, 0.1667, 0.1307], ["N", 0.8333, 0.5, 0.1307], ["N", 0.0, 0.8333, 0.1307], ["N", 1.0, 0.3333, 0.1307], ["Ga", 0.1667, 0.6667, 0.1746], ["Ga", 0.3333, 1.0, 0.1746], ["Ga", 0.1667, 0.1667, 0.1746], ["Ga", 0.3333, 0.5, 0.1746], ["Ga", 0.5, 0.8333, 0.1746], ["Ga", 0.5, 0.3333, 0.1746], ["Ga", 0.6667, 0.6667, 0.1746], ["Ga", 0.8333, 1.0, 0.1746], ["Ga", 0.6667, 0.1667, 0.1746], ["Ga", 0.8333, 0.5, 0.1746], ["Ga", 0.0, 0.8333, 0.1746], ["Ga", 1.0, 0.3333, 0.1746], ["N", 0.0, 0.5, 0.1889], ["N", 0.1667, 0.8333, 0.1889], ["N", 0.0, 0.0, 0.1889], ["N", 0.1667, 0.3333, 0.1889], ["N", 0.3333, 0.6667, 0.1889], ["N", 0.3333, 0.1667, 0.1889], ["N", 0.5, 0.5, 0.1889], ["N", 0.6667, 0.8333, 0.1889], ["N", 0.5, 0.0, 0.1889], ["N", 0.6667, 0.3333, 0.1889], ["N", 0.8333, 0.6667, 0.1889], ["N", 0.8333, 0.1667, 0.1889], ["Ga", 0.0, 0.5, 0.2328], ["Ga", 0.1667, 0.8333, 0.2328], ["Ga", 0.0, 0.0, 0.2328], ["Ga", 0.1667, 0.3333, 0.2328], ["Ga", 0.3333, 0.6667, 0.2328], ["Ga", 0.3333, 0.1667, 0.2328], ["Ga", 0.5, 0.5, 0.2328], ["Ga", 0.6667, 0.8333, 0.2328], ["Ga", 0.5, 0.0, 0.2328], ["Ga", 0.6667, 0.3333, 0.2328], ["Ga", 0.8333, 0.6667, 0.2328], ["Ga", 0.8333, 0.1667, 0.2328], ["N", 0.1667, 0.6667, 0.2471], ["N", 0.3333, 1.0, 0.2471], ["N", 0.1667, 0.1667, 0.2471], ["N", 0.3333, 0.5, 0.2471], ["N", 0.5, 0.8333, 0.2471], ["N", 0.5, 0.3333, 0.2471], ["N", 0.6667, 0.6667, 0.2471], ["N", 0.8333, 1.0, 0.2471], ["N", 0.6667, 0.1667, 0.2471], ["N", 0.8333, 0.5, 0.2471], ["N", 0.0, 0.8333, 0.2471], ["N", 1.0, 0.3333, 0.2471], ["H", 0.3333, 1.0, 0.27], ["H", 0.1667, 0.1667, 0.27], ["H", 0.3333, 0.5, 0.27], ["H", 0.5, 0.8333, 0.27], ["H", 0.6667, 0.6667, 0.27], ["H", 0.6667, 0.1667, 0.27], ["H", 0.8333, 0.5, 0.27], ["H", 0.0, 0.8333, 0.27], ["H", 1.0, 0.3333, 0.27], ["O", 0.0393, 0.5151, 0.6717], ["O", 0.3386, 0.1747, 0.9594], ["Zr", 0.534, 0.6881, 0.6968], ["O", 0.6862, 0.8163, 0.9623], ["Zr", 0.2616, 0.1981, 0.8688], ["O", 0.6228, 0.1314, 0.715], ["O", 0.8798, 0.9893, 0.7541], ["Si", 0.5351, 0.0799, 0.7466], ["O", 0.031, 0.0143, 0.6678], ["O", 0.0492, 0.3602, 0.9058], ["Zr", 0.3494, 0.3592, 0.9352], ["O", 0.6598, 0.4883, 0.7786], ["O", 0.3346, 0.0122, 0.9139], ["O", 0.9796, 0.6828, 0.8416], ["Zr", 0.8727, 0.6764, 0.8799], ["O", 0.1973, 0.9964, 0.8692], ["O", 0.8221, 0.3923, 0.7112], ["O", 0.1847, 0.6747, 0.7173], ["O", 0.3703, 0.3523, 0.7811], ["Si", 0.7241, 0.2534, 0.6918], ["Zr", 0.8646, 0.7917, 0.7464], ["O", 0.3733, 0.455, 0.8952], ["O", 0.2736, 0.5676, 0.805], ["O", 0.5803, 0.8834, 0.9144], ["Zr", 0.7053, 0.0906, 0.8853], ["O", 0.2, 0.7318, 0.7794], ["Zr", 0.2024, 0.3379, 0.811], ["O", 0.8199, 0.6288, 0.9585], ["O", 0.8795, 0.6136, 0.7381], ["Zr", 0.1494, 0.071, 0.7008], ["O", 0.9491, 0.8482, 0.9069], ["O", 0.3142, 0.7749, 0.9071], ["O", 0.5438, 0.7928, 0.8214], ["O", 0.438, 0.5133, 0.8334], ["Zr", 0.1099, 0.6144, 0.8215], ["O", 0.654, 0.3237, 0.962], ["Zr", 0.7585, 0.8458, 0.9228], ["O", 0.7341, 0.4872, 0.897], ["O", 0.143, 0.4586, 0.7441], ["Zr", 0.82, 0.2602, 0.813], ["O", 0.5167, 0.4841, 0.6683], ["O", 0.5151, 0.3599, 0.7184], ["O", 0.5567, 0.2219, 0.7625], ["Zr", 0.5496, 0.484, 0.8751], ["O", 0.0018, 0.0148, 0.9568], ["Si", 0.0402, 0.1248, 0.7538], ["O", 0.0345, 0.3918, 0.825], ["Zr", 0.291, 0.6411, 0.7551], ["O", 0.8513, 0.0439, 0.9039], ["Zr", 0.8256, 0.6396, 0.8072], ["O", 0.1762, 0.3414, 0.6688], ["Zr", 0.5029, 0.4857, 0.7511], ["O", 0.1745, 0.826, 0.6718], ["O", 0.465, 0.2971, 0.8518], ["O", 0.6537, 0.2773, 0.8181], ["Zr", 0.1726, 0.4686, 0.698], ["O", 0.342, 0.0385, 0.7992], ["O", 0.4915, 0.4945, 0.9607], ["Si", 0.4376, 0.8309, 0.9344], ["O", 0.3485, 0.1975, 0.673], ["O", 0.1698, 0.1695, 0.9122], ["Zr", 0.5012, 0.1676, 0.9335], ["O", 0.4763, 0.9676, 0.9569], ["O", 0.264, 0.7798, 0.8398], ["O", 0.0043, 0.4972, 0.9558], ["O", 0.4781, 0.6403, 0.7751], ["O", 0.6621, 0.8137, 0.6675], ["Zr", 0.4598, 0.2442, 0.8058], ["Zr", 0.9987, 0.1881, 0.9343], ["O", 0.6231, 0.3039, 0.6703], ["O", 0.4579, 0.7854, 0.7232], ["O", 0.1349, 0.2893, 0.8575], ["O", 0.5769, 0.9847, 0.7667], ["O", 0.3461, 0.6861, 0.9547], ["O", 0.4791, 0.9731, 0.6663], ["O", 0.7193, 0.6018, 0.845], ["Zr", 0.3498, 0.8508, 0.6958], ["O", 0.3662, 0.9803, 0.7349], ["Si", 0.4446, 0.6336, 0.8121], ["O", 0.6639, 0.6779, 0.7283], ["Si", 0.498, 0.34, 0.6832], ["O", 0.3434, 0.6585, 0.6715], ["O", 0.9055, 0.511, 0.7951], ["Zr", 0.1389, 0.5757, 0.9171], ["O", 0.6809, 0.6876, 0.8945], ["O", 0.147, 0.8494, 0.9586], ["O", 0.1562, 0.0705, 0.7538], ["O", 0.8055, 0.2113, 0.6686], ["Si", 0.0404, 0.3636, 0.8663], ["Zr", 0.6868, 0.9128, 0.7897], ["O", 0.9987, 0.8083, 0.783], ["O", 0.2436, 0.1898, 0.8236], ["Zr", 0.1369, 0.9708, 0.9285], ["Zr", 0.8166, 0.4769, 0.9373], ["O", 0.3724, 0.5133, 0.7197], ["O", 0.9963, 0.6225, 0.9075], ["O", 0.0415, 0.8648, 0.7181], ["O", 0.7561, 0.7665, 0.7877], ["O", 0.0591, 0.2216, 0.7819], ["O", 0.5289, 0.0316, 0.8638], ["O", 0.8669, 0.2603, 0.864], ["O", 0.7783, 0.0614, 0.8182], ["O", 0.4695, 0.3009, 0.9085], ["Zr", 0.7747, 0.4046, 0.7567], ["Zr", 0.3302, 0.9171, 0.8712], ["O", 0.8633, 0.6518, 0.669], ["O", 0.1741, 0.3348, 0.9593], ["O", 0.8251, 0.2659, 0.769], ["O", 0.1211, 0.5369, 0.8688], ["Zr", 0.9908, 0.6501, 0.6982], ["Zr", 0.2025, 0.9194, 0.7705], ["O", 0.858, 0.177, 0.961], ["O", 0.0765, 0.1896, 0.7198], ["O", 0.6842, 0.2072, 0.914]]}, "structure_after_r2scan": {"lattice_angstrom": [[9.567, 5.524, 0.0], [-9.567, 5.524, 0.0], [0.0, 0.0, 44.632]], "sites_fractional": [["Ga", 0.004, 0.4993, 0.6306], ["Ga", 0.1655, 0.8325, 0.6299], ["Ga", 0.9996, 0.0003, 0.6276], ["Ga", 0.1675, 0.333, 0.6286], ["Ga", 0.335, 0.6663, 0.6292], ["Ga", 0.3312, 0.1667, 0.6284], ["Ga", 0.5027, 0.5017, 0.6267], ["Ga", 0.668, 0.8346, 0.6276], ["Ga", 0.4975, 0.9965, 0.6266], ["Ga", 0.665, 0.3297, 0.6266], ["Ga", 0.8353, 0.6656, 0.6295], ["Ga", 0.8298, 0.1709, 0.6297], ["N", 0.1683, 0.6672, 0.6149], ["N", 0.3296, 0.0007, 0.6145], ["N", 0.1682, 0.1679, 0.6139], ["N", 0.3354, 0.5007, 0.6142], ["N", 0.4994, 0.8304, 0.6132], ["N", 0.499, 0.3316, 0.6139], ["N", 0.6707, 0.6668, 0.6139], ["N", 0.8341, 0.0054, 0.6151], ["N", 0.663, 0.1643, 0.6132], ["N", 0.8345, 0.4959, 0.6152], ["N", 0.0001, 0.8328, 0.6144], ["N", 0.9999, 0.3328, 0.6148], ["Ga", 0.167, 0.6668, 0.5711], ["Ga", 0.3321, 0.9998, 0.5707], ["Ga", 0.1671, 0.1672, 0.5704], ["Ga", 0.3333, 0.5005, 0.5705], ["Ga", 0.4994, 0.8322, 0.5702], ["Ga", 0.4995, 0.3327, 0.5701], ["Ga", 0.668, 0.667, 0.5704], ["Ga", 0.8335, 0.0014, 0.5709], ["Ga", 0.6665, 0.1662, 0.57], ["Ga", 0.8345, 0.5, 0.571], ["Ga", 0.0003, 0.833, 0.5708], ["Ga", 0.9998, 0.3336, 0.5711], ["N", 0.0, 0.5, 0.5561], ["N", 0.1667, 0.8333, 0.5561], ["N", 0.0, 0.0, 0.5561], ["N", 0.1667, 0.3333, 0.5561], ["N", 0.3333, 0.6667, 0.5561], ["N", 0.3333, 0.1667, 0.5561], ["N", 0.5, 0.5, 0.5561], ["N", 0.6667, 0.8333, 0.5561], ["N", 0.5, 0.0, 0.5561], ["N", 0.6667, 0.3333, 0.5561], ["N", 0.8333, 0.6667, 0.5561], ["N", 0.8333, 0.1667, 0.5561], ["Ga", 0.0, 0.5, 0.5123], ["Ga", 0.1667, 0.8333, 0.5123], ["Ga", 0.0, 0.0, 0.5123], ["Ga", 0.1667, 0.3333, 0.5123], ["Ga", 0.3333, 0.6667, 0.5123], ["Ga", 0.3333, 0.1667, 0.5123], ["Ga", 0.5, 0.5, 0.5123], ["Ga", 0.6667, 0.8333, 0.5123], ["Ga", 0.5, 0.0, 0.5123], ["Ga", 0.6667, 0.3333, 0.5123], ["Ga", 0.8333, 0.6667, 0.5123], ["Ga", 0.8333, 0.1667, 0.5123], ["N", 0.1667, 0.6667, 0.4979], ["N", 0.3333, 1.0, 0.4979], ["N", 0.1667, 0.1667, 0.4979], ["N", 0.3333, 0.5, 0.4979], ["N", 0.5, 0.8333, 0.4979], ["N", 0.5, 0.3333, 0.4979], ["N", 0.6667, 0.6667, 0.4979], ["N", 0.8333, 1.0, 0.4979], ["N", 0.6667, 0.1667, 0.4979], ["N", 0.8333, 0.5, 0.4979], ["N", 0.0, 0.8333, 0.4979], ["N", 1.0, 0.3333, 0.4979], ["Ga", 0.1667, 0.6667, 0.4541], ["Ga", 0.3333, 1.0, 0.4541], ["Ga", 0.1667, 0.1667, 0.4541], ["Ga", 0.3333, 0.5, 0.4541], ["Ga", 0.5, 0.8333, 0.4541], ["Ga", 0.5, 0.3333, 0.4541], ["Ga", 0.6667, 0.6667, 0.4541], ["Ga", 0.8333, 1.0, 0.4541], ["Ga", 0.6667, 0.1667, 0.4541], ["Ga", 0.8333, 0.5, 0.4541], ["Ga", 0.0, 0.8333, 0.4541], ["Ga", 1.0, 0.3333, 0.4541], ["N", 0.0, 0.5, 0.4397], ["N", 0.1667, 0.8333, 0.4397], ["N", 0.0, 0.0, 0.4397], ["N", 0.1667, 0.3333, 0.4397], ["N", 0.3333, 0.6667, 0.4397], ["N", 0.3333, 0.1667, 0.4397], ["N", 0.5, 0.5, 0.4397], ["N", 0.6667, 0.8333, 0.4397], ["N", 0.5, 0.0, 0.4397], ["N", 0.6667, 0.3333, 0.4397], ["N", 0.8333, 0.6667, 0.4397], ["N", 0.8333, 0.1667, 0.4397], ["Ga", 0.0, 0.5, 0.3959], ["Ga", 0.1667, 0.8333, 0.3959], ["Ga", 0.0, 0.0, 0.3959], ["Ga", 0.1667, 0.3333, 0.3959], ["Ga", 0.3333, 0.6667, 0.3959], ["Ga", 0.3333, 0.1667, 0.3959], ["Ga", 0.5, 0.5, 0.3959], ["Ga", 0.6667, 0.8333, 0.3959], ["Ga", 0.5, 0.0, 0.3959], ["Ga", 0.6667, 0.3333, 0.3959], ["Ga", 0.8333, 0.6667, 0.3959], ["Ga", 0.8333, 0.1667, 0.3959], ["N", 0.1667, 0.6667, 0.3815], ["N", 0.3333, 1.0, 0.3815], ["N", 0.1667, 0.1667, 0.3815], ["N", 0.3333, 0.5, 0.3815], ["N", 0.5, 0.8333, 0.3815], ["N", 0.5, 0.3333, 0.3815], ["N", 0.6667, 0.6667, 0.3815], ["N", 0.8333, 1.0, 0.3815], ["N", 0.6667, 0.1667, 0.3815], ["N", 0.8333, 0.5, 0.3815], ["N", 0.0, 0.8333, 0.3815], ["N", 1.0, 0.3333, 0.3815], ["H", 0.3333, 1.0, 0.3587], ["H", 0.1667, 0.1667, 0.3587], ["H", 0.3333, 0.5, 0.3587], ["H", 0.5, 0.8333, 0.3587], ["H", 0.6667, 0.6667, 0.3587], ["H", 0.6667, 0.1667, 0.3587], ["H", 0.8333, 0.5, 0.3587], ["H", 0.0, 0.8333, 0.3587], ["H", 1.0, 0.3333, 0.3587], ["Ga", 0.0032, 0.4995, 0.9986], ["Ga", 0.1635, 0.8344, 0.9988], ["Ga", 0.9973, 0.0, 0.9991], ["Ga", 0.1679, 0.3351, 0.0012], ["Ga", 0.337, 0.6686, 0.998], ["Ga", 0.3331, 0.1673, 0.0009], ["Ga", 0.5028, 0.5016, 0.0011], ["Ga", 0.6701, 0.8314, 0.0019], ["Ga", 0.4971, 0.994, 0.9998], ["Ga", 0.6637, 0.3317, 0.0029], ["Ga", 0.8312, 0.6641, 0.9993], ["Ga", 0.8333, 0.1664, 0.001], ["N", 0.169, 0.6684, 0.0124], ["N", 0.3332, 0.999, 0.0139], ["N", 0.1654, 0.1659, 0.0143], ["N", 0.3341, 0.5036, 0.0142], ["N", 0.5008, 0.8315, 0.0141], ["N", 0.498, 0.3326, 0.0158], ["N", 0.6685, 0.6641, 0.0157], ["N", 0.8346, 0.001, 0.0152], ["N", 0.663, 0.1618, 0.0142], ["N", 0.8364, 0.4985, 0.0141], ["N", 0.9964, 0.8329, 0.0138], ["N", 0.0015, 0.3356, 0.0147], ["Ga", 0.1671, 0.6669, 0.0571], ["Ga", 0.3333, 0.9997, 0.0578], ["Ga", 0.1661, 0.1662, 0.058], ["Ga", 0.3335, 0.5011, 0.0579], ["Ga", 0.4997, 0.8328, 0.058], ["Ga", 0.4993, 0.3333, 0.0588], ["Ga", 0.6674, 0.666, 0.0586], ["Ga", 0.8342, 0.0002, 0.0584], ["Ga", 0.6659, 0.1652, 0.0582], ["Ga", 0.8347, 0.5007, 0.0579], ["Ga", 0.9992, 0.8334, 0.0575], ["Ga", 0.0004, 0.3343, 0.0582], ["N", 0.0, 0.5, 0.0725], ["N", 0.1667, 0.8333, 0.0725], ["N", 0.0, 0.0, 0.0725], ["N", 0.1667, 0.3333, 0.0725], ["N", 0.3333, 0.6667, 0.0725], ["N", 0.3333, 0.1667, 0.0725], ["N", 0.5, 0.5, 0.0725], ["N", 0.6667, 0.8333, 0.0725], ["N", 0.5, 0.0, 0.0725], ["N", 0.6667, 0.3333, 0.0725], ["N", 0.8333, 0.6667, 0.0725], ["N", 0.8333, 0.1667, 0.0725], ["Ga", 0.0, 0.5, 0.1164], ["Ga", 0.1667, 0.8333, 0.1164], ["Ga", 0.0, 0.0, 0.1164], ["Ga", 0.1667, 0.3333, 0.1164], ["Ga", 0.3333, 0.6667, 0.1164], ["Ga", 0.3333, 0.1667, 0.1164], ["Ga", 0.5, 0.5, 0.1164], ["Ga", 0.6667, 0.8333, 0.1164], ["Ga", 0.5, 0.0, 0.1164], ["Ga", 0.6667, 0.3333, 0.1164], ["Ga", 0.8333, 0.6667, 0.1164], ["Ga", 0.8333, 0.1667, 0.1164], ["N", 0.1667, 0.6667, 0.1307], ["N", 0.3333, 1.0, 0.1307], ["N", 0.1667, 0.1667, 0.1307], ["N", 0.3333, 0.5, 0.1307], ["N", 0.5, 0.8333, 0.1307], ["N", 0.5, 0.3333, 0.1307], ["N", 0.6667, 0.6667, 0.1307], ["N", 0.8333, 1.0, 0.1307], ["N", 0.6667, 0.1667, 0.1307], ["N", 0.8333, 0.5, 0.1307], ["N", 0.0, 0.8333, 0.1307], ["N", 1.0, 0.3333, 0.1307], ["Ga", 0.1667, 0.6667, 0.1746], ["Ga", 0.3333, 1.0, 0.1746], ["Ga", 0.1667, 0.1667, 0.1746], ["Ga", 0.3333, 0.5, 0.1746], ["Ga", 0.5, 0.8333, 0.1746], ["Ga", 0.5, 0.3333, 0.1746], ["Ga", 0.6667, 0.6667, 0.1746], ["Ga", 0.8333, 1.0, 0.1746], ["Ga", 0.6667, 0.1667, 0.1746], ["Ga", 0.8333, 0.5, 0.1746], ["Ga", 0.0, 0.8333, 0.1746], ["Ga", 1.0, 0.3333, 0.1746], ["N", 0.0, 0.5, 0.1889], ["N", 0.1667, 0.8333, 0.1889], ["N", 0.0, 0.0, 0.1889], ["N", 0.1667, 0.3333, 0.1889], ["N", 0.3333, 0.6667, 0.1889], ["N", 0.3333, 0.1667, 0.1889], ["N", 0.5, 0.5, 0.1889], ["N", 0.6667, 0.8333, 0.1889], ["N", 0.5, 0.0, 0.1889], ["N", 0.6667, 0.3333, 0.1889], ["N", 0.8333, 0.6667, 0.1889], ["N", 0.8333, 0.1667, 0.1889], ["Ga", 0.0, 0.5, 0.2328], ["Ga", 0.1667, 0.8333, 0.2328], ["Ga", 0.0, 0.0, 0.2328], ["Ga", 0.1667, 0.3333, 0.2328], ["Ga", 0.3333, 0.6667, 0.2328], ["Ga", 0.3333, 0.1667, 0.2328], ["Ga", 0.5, 0.5, 0.2328], ["Ga", 0.6667, 0.8333, 0.2328], ["Ga", 0.5, 0.0, 0.2328], ["Ga", 0.6667, 0.3333, 0.2328], ["Ga", 0.8333, 0.6667, 0.2328], ["Ga", 0.8333, 0.1667, 0.2328], ["N", 0.1667, 0.6667, 0.2471], ["N", 0.3333, 1.0, 0.2471], ["N", 0.1667, 0.1667, 0.2471], ["N", 0.3333, 0.5, 0.2471], ["N", 0.5, 0.8333, 0.2471], ["N", 0.5, 0.3333, 0.2471], ["N", 0.6667, 0.6667, 0.2471], ["N", 0.8333, 1.0, 0.2471], ["N", 0.6667, 0.1667, 0.2471], ["N", 0.8333, 0.5, 0.2471], ["N", 0.0, 0.8333, 0.2471], ["N", 1.0, 0.3333, 0.2471], ["H", 0.3333, 1.0, 0.27], ["H", 0.1667, 0.1667, 0.27], ["H", 0.3333, 0.5, 0.27], ["H", 0.5, 0.8333, 0.27], ["H", 0.6667, 0.6667, 0.27], ["H", 0.6667, 0.1667, 0.27], ["H", 0.8333, 0.5, 0.27], ["H", 0.0, 0.8333, 0.27], ["H", 1.0, 0.3333, 0.27], ["O", 0.0371, 0.5152, 0.6718], ["O", 0.3376, 0.1749, 0.9591], ["Zr", 0.5331, 0.6896, 0.6969], ["O", 0.6853, 0.8175, 0.9623], ["Zr", 0.2666, 0.2011, 0.8688], ["O", 0.6204, 0.1307, 0.7146], ["O", 0.88, 0.991, 0.7545], ["Si", 0.5347, 0.0817, 0.7464], ["O", 0.0291, 0.0156, 0.6678], ["O", 0.0513, 0.3633, 0.9057], ["Zr", 0.3488, 0.3625, 0.9348], ["O", 0.6585, 0.487, 0.779], ["O", 0.3347, 0.0133, 0.9138], ["O", 0.9798, 0.6852, 0.8415], ["Zr", 0.8738, 0.6813, 0.8798], ["O", 0.2015, 1.0, 0.8685], ["O", 0.8192, 0.3922, 0.7115], ["O", 0.1836, 0.6754, 0.7174], ["O", 0.3729, 0.3576, 0.7815], ["Si", 0.7221, 0.2543, 0.6918], ["Zr", 0.8647, 0.7932, 0.7464], ["O", 0.3783, 0.4672, 0.8961], ["O", 0.2738, 0.5711, 0.8046], ["O", 0.5822, 0.8894, 0.9147], ["Zr", 0.707, 0.0955, 0.8858], ["O", 0.2011, 0.7354, 0.7795], ["Zr", 0.2061, 0.3419, 0.8113], ["O", 0.8206, 0.6317, 0.9585], ["O", 0.8796, 0.6159, 0.7382], ["Zr", 0.1468, 0.0747, 0.7008], ["O", 0.9521, 0.8523, 0.9072], ["O", 0.3159, 0.7769, 0.9071], ["O", 0.5428, 0.7982, 0.8211], ["O", 0.4372, 0.5193, 0.8337], ["Zr", 0.1095, 0.6166, 0.8217], ["O", 0.6537, 0.3257, 0.9617], ["Zr", 0.7611, 0.8505, 0.9231], ["O", 0.7315, 0.4933, 0.8974], ["O", 0.1417, 0.4601, 0.7443], ["Zr", 0.824, 0.261, 0.8126], ["O", 0.515, 0.4848, 0.6684], ["O", 0.5104, 0.36, 0.7186], ["O", 0.5579, 0.2246, 0.762], ["Zr", 0.5502, 0.4919, 0.8748], ["O", 0.0026, 0.0178, 0.9569], ["Si", 0.0396, 0.1271, 0.7542], ["O", 0.0377, 0.3947, 0.8252], ["Zr", 0.2901, 0.6424, 0.7551], ["O", 0.8531, 0.0483, 0.904], ["Zr", 0.8263, 0.6416, 0.8072], ["O", 0.1753, 0.3417, 0.6692], ["Zr", 0.5037, 0.4895, 0.7512], ["O", 0.1726, 0.8246, 0.6716], ["O", 0.4708, 0.3067, 0.8512], ["O", 0.657, 0.2764, 0.8177], ["Zr", 0.1698, 0.4692, 0.6981], ["O", 0.3451, 0.0432, 0.7991], ["O", 0.4919, 0.4915, 0.9609], ["Si", 0.4386, 0.8347, 0.9345], ["O", 0.3464, 0.1984, 0.673], ["O", 0.1707, 0.1725, 0.9121], ["Zr", 0.5009, 0.1712, 0.9328], ["O", 0.4771, 0.9722, 0.9568], ["O", 0.265, 0.782, 0.8395], ["O", 0.0037, 0.4991, 0.9557], ["O", 0.4791, 0.6452, 0.775], ["O", 0.6592, 0.8169, 0.6676], ["Zr", 0.4651, 0.2494, 0.8056], ["Zr", 0.0002, 0.1915, 0.9342], ["O", 0.6214, 0.3054, 0.6706], ["O", 0.4585, 0.7883, 0.723], ["O", 0.1402, 0.2945, 0.8577], ["O", 0.5783, 0.9878, 0.7663], ["O", 0.3484, 0.6907, 0.955], ["O", 0.4763, 0.9747, 0.6664], ["O", 0.7208, 0.607, 0.845], ["Zr", 0.3486, 0.852, 0.6959], ["O", 0.3657, 0.9818, 0.7352], ["Si", 0.4446, 0.6386, 0.812], ["O", 0.6633, 0.6803, 0.7283], ["Si", 0.4957, 0.3406, 0.6834], ["O", 0.3419, 0.659, 0.6715], ["O", 0.9069, 0.5135, 0.7953], ["Zr", 0.1385, 0.5781, 0.9171], ["O", 0.6851, 0.6966, 0.894], ["O", 0.1477, 0.8511, 0.9587], ["O", 0.1554, 0.0726, 0.7536], ["O", 0.8033, 0.2125, 0.6684], ["Si", 0.0431, 0.3665, 0.8661], ["Zr", 0.6858, 0.9136, 0.7891], ["O", 0.9988, 0.8107, 0.7828], ["O", 0.2481, 0.1942, 0.8236], ["Zr", 0.1391, 0.9746, 0.929], ["Zr", 0.8158, 0.4798, 0.9371], ["O", 0.3712, 0.5172, 0.7205], ["O", 0.9949, 0.624, 0.9072], ["O", 0.0405, 0.8671, 0.7177], ["O", 0.7545, 0.7657, 0.7874], ["O", 0.0604, 0.2236, 0.7825], ["O", 0.5303, 0.0327, 0.8643], ["O", 0.8696, 0.2618, 0.8639], ["O", 0.7807, 0.0622, 0.8174], ["O", 0.463, 0.2997, 0.9073], ["Zr", 0.7764, 0.4065, 0.7569], ["Zr", 0.3312, 0.9173, 0.8709], ["O", 0.8607, 0.6522, 0.6693], ["O", 0.1747, 0.338, 0.9594], ["O", 0.8267, 0.2677, 0.7686], ["O", 0.1211, 0.5398, 0.8689], ["Zr", 0.9906, 0.6533, 0.6982], ["Zr", 0.2039, 0.9222, 0.7709], ["O", 0.8578, 0.1769, 0.9609], ["O", 0.0738, 0.1919, 0.7201], ["O", 0.686, 0.2156, 0.9136]]}, "definitions": "The barrier for holes is the channel's valence edge less the insulator's, and that for electrons is the insulator's conduction edge less the channel's. By our own rule, the glass's valence edge passes over one filled level for every 20 anions, which in oxides usually puts it 0.2 to 0.7 eV under the highest, and with nitrogen can put it further. Its conduction edge passes over up to as many empty levels that are spread over fewer than ten atoms.", "run_times": ["r²SCAN and HSE06 on the channel's crystal (4 atoms): 11 s on 16 vCPUs (Intel Xeon).", "melt, quench and vibrations of the glass with PET-MAD, 6 runs (105 atoms): 1,976 to 2,163 s each on 4 vCPUs (AMD EPYC).", "r²SCAN relaxation of the glass in the DFT code, 6 runs (105 atoms): 172 to 545 s each on 16 vCPUs (AMD EPYC, Intel Xeon).", "levels of the glass in the DFT code, once with HSE06 and twice with dielectric-dependent PBE0, 6 runs (105 atoms): 219 to 463 s each on 16 vCPUs (AMD EPYC, Intel Xeon).", "melt and quench of the insulator on the channel with PET-MAD, 10 runs (282 atoms): 1,074 to 4,193 s each on 16 vCPUs (AMD EPYC, Intel Xeon).", "r²SCAN relaxation of the stack in the DFT code, 10 runs (372 atoms): 355 to 721 s each on 16 vCPUs (AMD EPYC, Intel Xeon)."]}